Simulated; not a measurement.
{"formula": "BaCuTe2O7", "space_group": "Ama2", "property": "effective masses", "method": {"name": "r²SCAN without spin–orbit coupling or phonons, as the bare bands' conductivity masses, averaged over each edge's carriers at 300 K", "program": "The DFT code and BoltzTraP2 26.3.1", "known_error": "We have no test on magnets or on bands as narrow as its holes', whose masses depend strongly on the functional, and whose real carriers often hop as small polarons."}, "notes": ["A carrier's mass is the harmonic mean over directions.", "The distance to the next band is the least at one k-point, among the states within 0.1 eV of the edge.", "The moments are held in their order, which a real crystal may have lost at 300 K. Another order, even of nearly the same energy, can halve or double a heavy mass.", "Values are capped at 50 mₑ. A heavier mass is only rough, and the interpolation's noise can make it far too light.", "The remaining notes are on the crystal's structure and ground state.", "r²SCAN can choose the wrong magnetic order, or give one to a crystal that really has none."], "caution": "Some of these results are doubtful; see the notes after them.", "values": {"electron_mass_mₑ": 2.2, "electron_masses_by_direction_mₑ": {"along a": 1.2, "along c": 1.9, "along b": "over 50"}, "electron_density_of_states_mass_mₑ": 3.9, "effective_density_of_conduction_states_at_300_K_per_cm3": 2e+20, "distance_to_the_next_conduction_band_of_its_spin_eV": 0.01, "hole_mass_mₑ": 6.2, "hole_masses_by_direction_mₑ": {"along c": 2.3, "along a": 23, "along b": "over 50"}, "hole_density_of_states_mass_mₑ": 8.1, "effective_density_of_valence_states_at_300_K_per_cm3": 5.8e+20, "distance_to_the_next_valence_band_of_its_spin_eV": 0.01}, "structure": {"cell": {"a": 5.492, "b": 15.6, "c": 7.226}, "sites": [["Ba", "4b", 0.25, 0.2094, 0], ["Cu", "4b", 0.25, 0.1317, 0.4908], ["Te", "4b", 0.25, 0.4224, 0.7407], ["Te", "4b", 0.25, 0.4289, 0.2448], ["O", "4a", 0, 0, 0.1331], ["O", "4b", 0.25, 0.3665, 0.4991], ["O", "4b", 0.25, 0.4811, 0.9738], ["O", "8c", 0.0023, 0.3435, 0.8109], ["O", "8c", 0.0073, 0.1449, 0.6879]], "relaxed_in": "r²SCAN", "starting_structure": "a measured one from the Crystallography Open Database"}, "ground_state": {"method": "r²SCAN", "program": "dft", "energy_above_hull_meV_per_atom": 0, "magnetic_order": "antiferromagnetic"}, "notes_on_the_results": {"notes": ["Electrons: 1.22 mₑ along a, 1.85 along c and 170 along b, with a harmonic mean of 2.19. Their density-of-states mass, with all bands and valleys, is 3.94 mₑ. At the edge's own wavevector, the next band of its spin lies 0.06 eV higher. Among the states within 0.1 eV of the edge, that vertical distance falls to about 0.01 eV.", "Holes: 2.28 mₑ along c, 23.1 along a and 640 along b, with a harmonic mean of 6.19. Their density-of-states mass, with all bands and valleys, is 8.09 mₑ. At the edge's own wavevector, the next band of its spin lies 0.05 eV lower. Among the states within 0.1 eV of the edge, that vertical distance falls to about 0.01 eV.", "The gap of these bands, 1.68 eV, is well under HSE06's, 3.65, but HSE06 can overstate the gaps of such compounds, so either may be the nearer.", "The magnetic cell is twice as large as the crystal's primitive cell. That folds the bands, so the next band can be the same one, brought from another wavevector.", "The remaining notes are on the crystal's structure and ground state.", "Without a U, the gap in r²SCAN of a compound with moments on an open d shell can be several times too narrow."]}, "run_times": {"this_property": ["r²SCAN single point with band energies, 7 runs (44 atoms, 60 k-points, spin-polarised): from 81 s (bands at 32 k-points) to 5.5 min (bands at 209 k-points) on 16 vCPUs (AMD EPYC), summing to 28 min.", "BoltzTraP2, band interpolation and Boltzmann transport (44 atoms, 12 bands, 372 irreducible k-points): 4 s on 4 vCPUs (AMD EPYC).", "Together these used 7.5 vCPU-hours."]}}